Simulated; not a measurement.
{"material": "amorphous Ga₂O₃", "defect": "Mo in place of Ga", "method": "These results are calculated by density functional theory, in the hybrid HSE06 unless a key names another functional. The film is modelled by 6 periodic cells, with no surface, which were chosen from 8 for a low energy and a wide gap. First the learned potential PET-MAD-S 1.6 quenched them from the melt at about 50 K/ps, with springs to keep hot anions from pairing. r²SCAN then aged each by keeping whichever of over 100 local disturbances lowered it, and r²SCAN+rVV10 relaxed it to zero stress. Plain r²SCAN then relaxed its atoms once more. Each site is a random Ga atom of a cell. The film only relaxes about the defect, and isn't melted or annealed with it, so an impurity that was there during growth may be bonded otherwise. Our plane-wave PAW DFT code relaxed each charge at fixed volume and spin, first in r²SCAN (500 eV) from distorted starts and from the neighbouring charges' structures, and then in HSE06 (450 eV) from the best of those, at the k-point (¼, ¼, ¼), with Γ too for the band edges. Spin–orbit coupling and zero-point motion are left out. Charged cells have Kumagai and Oba's correction, and vertical levels that of Gake et al., both in our own code, with the film's dielectric constants from perturbation theory in r²SCAN, at Γ in one to three of its cells.", "known_error": "In our tests, mostly on vacancies, H and main-group guests in oxides and nitrides, a site's thermodynamic level in HSE06 moved by 0.05 eV in VASP at the same structures (root mean square), by 0.2 in a cell four times as large, and by 0.2 with 60% more starts, which moved a mean of six sites by 0.1. Most hardly moved, and a few by 1 eV or more. Those starts moved HSE06's vertical levels by 0.4 eV, and formation energies in both HSE06 and r²SCAN by 0.2, apart from two sites in Si₃N₄. Where we compared them, HSE06's gaps of such cells lay from about 1.5 eV under measured ones (SiO₂ and AlN) to about 1 over (Nb₂O₅), so whether a level near an edge is in a real film's gap isn't settled.", "check_against_measurements": "In HSE06, eleven vertical levels in amorphous oxides were 0.9 eV from measured absorption, photoemission and detrapping energies (root mean square), which misses our bar of 0.6, though an absorption also has the attraction that these leave out. The error in a change was 1.2 eV, against 2.1 for predicting none. HSE06's thermodynamic levels in two silicate glasses failed against redox potentials in melts: under 80% of pairs were in order, and changes were worse than predicting none. A melt compensates each charge and these cells don't, and the errors follow the defect's charge, by about 1 eV for each unit.", "definitions": "A level is the Fermi level at which two relaxed charges are equal in energy, whatever barrier lies between them. A vertical level keeps the atoms of its first charge, and has no attraction between electron and hole. Each method's edges are its own highest filled and lowest empty levels of the same cell with nothing added. They can be tail states, and they and the film's own traps can lie on the miscoordinated atoms that a fast quench leaves. U is the level at which a charge gains an electron less that at which it loses one. It is given only at sites where every carrier is on or beside the defect, and the spin on the Mo changes in both steps with no bond between anions made or broken, so its mean needn't be the difference of the mean levels. A carrier counts as spread if under about half of it lies in a sphere of 15 atoms' volume. So small a cell can't hold a shallow, hydrogen-like state. A state with no unpaired electron is spin-restricted. Each method has its own state of each charge, which is the lowest that it found, except that one with a spread carrier has to be 0.7 eV lower to count, and one with a carrier trapped elsewhere 0.5 eV. Charges that weren't tried can be lower, as the film itself can trap further carriers. A bond is any contact within 0.45 Å of the covalent radii's sum that no third atom bridges at over 80°. Formation energies have the Fermi level at the method's own valence edge, and exchange atoms with bcc Mo and α-Ga. They leave out what the glass itself gained, where undoing the defect shows a gain. If the Mo held all the change, its formal valence would be the charge plus 3.", "charges_tried": ["+3", "+2", "+1", "0", "−1"], "sites": 6, "levels": [{"charges": "+3/+2", "above_valence_edge_in_hse06_ev": {"mean": 1.81, "standard_deviation": 0.4, "sites": 6}, "below_conduction_edge_in_hse06_ev": {"mean": 1.93, "standard_deviation": 0.41, "sites": 6}, "above_valence_edge_by_site_in_hse06_ev": [1.56, 2.5, 2.05, 1.45, 1.8, 1.54], "above_valence_edge_in_r2scan_ev": {"mean": 1.18, "standard_deviation": 0.36, "sites": 6}}, {"charges": "+2/+1", "above_valence_edge_in_hse06_ev": {"mean": 2.6, "standard_deviation": 0.4, "sites": 6}, "below_conduction_edge_in_hse06_ev": {"mean": 1.15, "standard_deviation": 0.42, "sites": 6}, "above_valence_edge_by_site_in_hse06_ev": [2.39, 3.3, 2.8, 2.49, 2.17, 2.46], "above_valence_edge_in_r2scan_ev": {"mean": 1.91, "standard_deviation": 0.4, "sites": 6}}, {"charges": "+1/0", "above_valence_edge_in_hse06_ev": {"mean": 3.48, "standard_deviation": 0.11, "sites": 6}, "below_conduction_edge_in_hse06_ev": {"mean": 0.27, "standard_deviation": 0.13, "sites": 6}, "above_valence_edge_by_site_in_hse06_ev": [3.44, 3.4, 3.47, 3.34, 3.6, 3.63], "above_valence_edge_in_r2scan_ev": {"mean": 2.69, "standard_deviation": 0.12, "sites": 6}}, {"charges": "0/−1", "above_valence_edge_in_hse06_ev": {"mean": 4.76, "standard_deviation": 0.26, "sites": 5}, "below_conduction_edge_in_hse06_ev": {"mean": -1.01, "standard_deviation": 0.21, "sites": 5}, "above_valence_edge_by_site_in_hse06_ev": [5.0, 4.45, null, 4.51, 4.98, 4.84], "above_valence_edge_in_r2scan_ev": {"mean": 3.62, "standard_deviation": 0.19, "sites": 5}, "notes_on_hse06": ["At 5 of the 6 sites it lies above the conduction edge, so charge −1 is at best metastable.", "At 1 of the 6 sites there is no value, as a carrier is spread over the cell at charge −1."]}], "vertical_levels": [{"from_charge": "+3", "to_charge": "+2", "above_valence_edge_in_hse06_ev": {"mean": 3.01, "standard_deviation": 0.33, "sites": 6}, "below_conduction_edge_in_hse06_ev": {"mean": 0.74, "standard_deviation": 0.36, "sites": 6}, "above_valence_edge_by_site_in_hse06_ev": [2.61, 3.55, 3.19, 2.93, 2.94, 2.83]}, {"from_charge": "+2", "to_charge": "+3", "above_valence_edge_in_hse06_ev": {"mean": 0.55, "standard_deviation": 0.32, "sites": 6}, "below_conduction_edge_in_hse06_ev": {"mean": 3.2, "standard_deviation": 0.32, "sites": 6}, "above_valence_edge_by_site_in_hse06_ev": [0.41, 0.97, 0.93, 0.35, 0.26, 0.39]}, {"from_charge": "+2", "to_charge": "+1", "above_valence_edge_in_hse06_ev": {"mean": 3.77, "standard_deviation": 0.23, "sites": 5}, "below_conduction_edge_in_hse06_ev": {"mean": -0.02, "standard_deviation": 0.23, "sites": 5}, "above_valence_edge_by_site_in_hse06_ev": [3.78, null, 4.1, 3.7, 3.45, 3.82], "notes_on_hse06": ["At 1 of the 6 sites there is no value, as a carrier lay away from the defect, the orbital nearest the gap wasn't the defect's, the changed state wasn't found on it, or a calculation failed. The mean leaves such sites out.", "At 3 of the 6 sites it lies within the conduction band."]}, {"from_charge": "+1", "to_charge": "+2", "above_valence_edge_in_hse06_ev": {"mean": 1.18, "standard_deviation": 0.14, "sites": 6}, "below_conduction_edge_in_hse06_ev": {"mean": 2.57, "standard_deviation": 0.17, "sites": 6}, "above_valence_edge_by_site_in_hse06_ev": [1.11, 1.09, 1.39, 1.31, 1.01, 1.17]}, {"from_charge": "+1", "to_charge": "0", "above_valence_edge_in_hse06_ev": {"mean": 4.54, "sites": 1}, "below_conduction_edge_in_hse06_ev": {"mean": -0.68, "sites": 1}, "above_valence_edge_by_site_in_hse06_ev": [4.54, null, null, null, null, null], "notes_on_hse06": ["At 1 of the 6 sites it lies within the conduction band.", "At 5 of the 6 sites there is no value, as a carrier lay away from the defect, the orbital nearest the gap wasn't the defect's, the changed state wasn't found on it, or a calculation failed. The mean leaves such sites out."]}, {"from_charge": "0", "to_charge": "+1", "above_valence_edge_in_hse06_ev": {"mean": 2.14, "standard_deviation": 0.29, "sites": 6}, "below_conduction_edge_in_hse06_ev": {"mean": 1.61, "standard_deviation": 0.29, "sites": 6}, "above_valence_edge_by_site_in_hse06_ev": [2.18, 1.68, 2.15, 1.98, 2.34, 2.51]}, {"from_charge": "−1", "to_charge": "0", "above_valence_edge_in_hse06_ev": {"mean": 2.39, "standard_deviation": 0.37, "sites": 5}, "below_conduction_edge_in_hse06_ev": {"mean": 1.35, "standard_deviation": 0.34, "sites": 5}, "above_valence_edge_by_site_in_hse06_ev": [2.73, 2.82, null, 2.24, 2.17, 1.98], "notes_on_hse06": ["At 1 of the 6 sites there is no value, as a carrier lay away from the defect, the orbital nearest the gap wasn't the defect's, the changed state wasn't found on it, or a calculation failed. The mean leaves such sites out."]}], "u_by_charge_in_hse06_ev": {"+2": {"mean": 0.79, "standard_deviation": 0.22, "sites": 6}, "+1": {"mean": 0.88, "standard_deviation": 0.46, "sites": 6}, "0": {"mean": 1.28, "standard_deviation": 0.2, "sites": 5}}, "states_in_hse06": [{"charge": "+3", "sites_where_it_is_the_lowest_of_the_charges_tried_somewhere_in_the_gap": 6, "sites_by_unpaired_electrons": {"0": 6}, "bonds_of_the_added_Mo": {"O": {"mean_number": 5.7, "mean_length_angstrom": 1.9}}, "formation_energy_in_r2scan_ev": {"mean": -3.96, "standard_deviation": 0.81, "sites": 6}}, {"charge": "+2", "sites_by_where_its_carriers_lie": {"on or beside the defect": 6}, "sites_where_it_is_the_lowest_of_the_charges_tried_somewhere_in_the_gap": 6, "sites_by_unpaired_electrons": {"1": 6}, "sites_by_element_with_most_spin": {"Mo": 6}, "spin_on_the_added_Mo_where_the_state_has_unpaired_electrons": {"mean": 0.79, "standard_deviation": 0.02, "sites": 6}, "bonds_of_the_added_Mo": {"O": {"mean_number": 5.8, "mean_length_angstrom": 1.97}}, "formation_energy_in_r2scan_ev": {"mean": -2.77, "standard_deviation": 0.52, "sites": 6}}, {"charge": "+1", "sites_by_where_its_carriers_lie": {"on or beside the defect": 6}, "sites_where_it_is_the_lowest_of_the_charges_tried_somewhere_in_the_gap": 6, "sites_by_unpaired_electrons": {"2": 6}, "sites_by_element_with_most_spin": {"Mo": 6}, "spin_on_the_added_Mo_where_the_state_has_unpaired_electrons": {"mean": 1.6, "standard_deviation": 0.03, "sites": 6}, "bonds_of_the_added_Mo": {"O": {"mean_number": 5.8, "mean_length_angstrom": 2.04}}, "formation_energy_in_r2scan_ev": {"mean": -0.87, "standard_deviation": 0.38, "sites": 6}}, {"charge": "0", "sites_by_where_its_carriers_lie": {"on or beside the defect": 6}, "sites_where_it_is_the_lowest_of_the_charges_tried_somewhere_in_the_gap": 6, "sites_by_unpaired_electrons": {"3": 6}, "sites_by_element_with_most_spin": {"Mo": 6}, "spin_on_the_added_Mo_where_the_state_has_unpaired_electrons": {"mean": 2.39, "standard_deviation": 0.04, "sites": 6}, "bonds_of_the_added_Mo": {"O": {"mean_number": 5.8, "mean_length_angstrom": 2.12}}, "formation_energy_in_r2scan_ev": {"mean": 1.82, "standard_deviation": 0.38, "sites": 6}}, {"charge": "−1", "sites_by_where_its_carriers_lie": {"on or beside the defect": 5, "some spread over the cell": 1}, "sites_where_it_is_the_lowest_of_the_charges_tried_somewhere_in_the_gap": 0, "sites_by_unpaired_electrons": {"2": 3, "0": 2}, "sites_by_element_with_most_spin": {"Mo": 3}, "spin_on_the_added_Mo_where_the_state_has_unpaired_electrons": {"mean": 1.64, "standard_deviation": 0.11, "sites": 3}, "bonds_of_the_added_Mo": {"O": {"mean_number": 5.4, "mean_length_angstrom": 2.09}, "Ga": {"mean_number": 1.0, "mean_length_angstrom": 2.61}}, "formation_energy_in_r2scan_ev": {"mean": 5.54, "standard_deviation": 0.26, "sites": 5}}], "film": {"cells": 6, "atoms_in_a_cell": {"Ga": 42, "O": 63}, "atoms_of_all_its_cells_by_number_of_bonds_in_r2scan": {"Ga": {"4": 111, "5": 120, "6": 21}, "O": {"2": 10, "3": 322, "4": 46}}, "density_in_r2scan_rvv10_g_per_cm3": 5.35, "static_dielectric_constant_in_r2scan": 11.3, "electronic_dielectric_constant_in_r2scan": 3.55, "gap_in_hse06_ev": 3.75, "gap_in_r2scan_ev": 2.55, "cells_found_to_trap_one_hole_stably_with_nothing_added_in_hse06": "6 of 6", "level_of_that_hole_above_valence_edge_in_hse06_ev": {"mean": 0.84, "standard_deviation": 0.19, "sites": 6}, "cells_found_to_trap_one_electron_stably_with_nothing_added_in_hse06": "0 of 6"}, "run_times": ["a batch of r²SCAN relaxations in our DFT code, 139 runs (105 atoms): 14 to 980 s each on 16 vCPUs (AMD EPYC, Intel Xeon).", "a batch of r²SCAN single points in our DFT code, 6 runs (105 atoms): 9 to 13 s each on 16 vCPUs (AMD EPYC).", "a batch of HSE06 relaxations in our DFT code, 44 runs (105 atoms): 67 to 1,015 s each on 16 vCPUs (AMD EPYC).", "a batch of HSE06 single points in our DFT code, 12 runs (105 atoms): 29 to 1,882 s each on 16 vCPUs (AMD EPYC)."]}